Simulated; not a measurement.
{"series": "Ions by the loss of Cl from SnEtClₙ, in the gas", "what_changes": "the number of Cl ligands, n", "about": "These values are gathered from the members' own records, and the series may have further members that aren't given here. A pair of members is compared in the methods that have both. The methods disagree on it if two put it in opposite orders, each by more than any stated margin, and it's otherwise too close to tell if one is within that margin. Signs are counted likewise. A percentage is null where the mean size is within the margin. Agreement between methods doesn't show that they're right.", "quantities": [{"quantity": "the threshold at 0 K of dissociative attachment, with the electron on what is lost, in eV", "methods_and_checks": ["A threshold is the least energy that an electron has to bring for the parts at rest, with no barrier or resonance calculated, and a negative one means that the step gives out energy. Single points in PySCF, in a triple-zeta basis with diffuse functions (quadruple zeta for CCSD(T)), on ωB97X-D3(BJ) structures, with a shared spin–orbit shift and, unless the value is vertical, zero-point energy. A member may never have been made. Each ion has the lowest form that any start reached. Other isomers weren't searched for, and may lie lower. Thresholds of attachment aren't checked against measurements."], "members": [{"member": "e⁻ + SnEtCl → SnEt + Cl⁻", "ωB97M-V": 0.41, "PBE0-D3(BJ)": 0.46, "r²SCAN-D4": 0.45, "B2GP-PLYP-D3(BJ)": 0.47, "CCSD(T)": 0.44}, {"member": "e⁻ + SnEtCl2 → SnEtCl + Cl⁻", "ωB97M-V": -0.96, "PBE0-D3(BJ)": -0.81, "r²SCAN-D4": -0.73, "B2GP-PLYP-D3(BJ)": -0.95, "CCSD(T)": -0.97}, {"member": "e⁻ + SnEtCl3 → SnEtCl2 + Cl⁻", "ωB97M-V": 0.17, "PBE0-D3(BJ)": 0.16, "r²SCAN-D4": 0.08, "B2GP-PLYP-D3(BJ)": 0.18, "CCSD(T)": 0.24}], "agreement": {"margin": 0.05, "all methods": {"on_each_member's_sign": {"agree": 3, "disagree": 0}, "on_each_pair's_order": {"agree": 3, "disagree": 0}}, "PBE0-D3(BJ) against ωB97M-V": {"on_each_member's_sign": {"agree": 3, "disagree": 0}, "on_each_pair's_order": {"agree": 3, "disagree": 0}, "mean_difference": 0.0633, "mean_absolute_difference_as_percent_of_the_mean_size": 13.6, "mean_absolute_difference_in_changes_between_members_as_percent_of_their_mean_size": 11.7}, "r²SCAN-D4 against ωB97M-V": {"on_each_member's_sign": {"agree": 3, "disagree": 0}, "on_each_pair's_order": {"agree": 3, "disagree": 0}, "mean_difference": 0.06, "mean_absolute_difference_as_percent_of_the_mean_size": 23.4, "mean_absolute_difference_in_changes_between_members_as_percent_of_their_mean_size": 23.4}, "B2GP-PLYP-D3(BJ) against ωB97M-V": {"on_each_member's_sign": {"agree": 3, "disagree": 0}, "on_each_pair's_order": {"agree": 3, "disagree": 0}, "mean_difference": 0.0267, "mean_absolute_difference_as_percent_of_the_mean_size": 5.2, "mean_absolute_difference_in_changes_between_members_as_percent_of_their_mean_size": 3.6}, "CCSD(T) against ωB97M-V": {"on_each_member's_sign": {"agree": 3, "disagree": 0}, "on_each_pair's_order": {"agree": 3, "disagree": 0}, "mean_difference": 0.03, "mean_absolute_difference_as_percent_of_the_mean_size": 7.1, "mean_absolute_difference_in_changes_between_members_as_percent_of_their_mean_size": 5.8}}}, {"quantity": "the threshold at 0 K of dissociative ionisation, in eV", "methods_and_checks": ["A threshold is the least energy that an electron has to bring for the parts at rest, with no barrier or resonance calculated, and a negative one means that the step gives out energy. Single points in PySCF, in a triple-zeta basis with diffuse functions (quadruple zeta for CCSD(T)), on ωB97X-D3(BJ) structures, with a shared spin–orbit shift and, unless the value is vertical, zero-point energy. A member may never have been made. Each ion has the lowest form that any start reached. Other isomers weren't searched for, and may lie lower. The check that follows covers only the members that are marked as within it. On 16 measured thresholds of dissociative ionisation (of halomethanes, three hydrides and three carbonyls), ωB97M-V is off by a mean of 0.25 eV (2.1%), which passes the limit of 3% that was set beforehand, as do its trends."], "members": [{"member": "e⁻ + SnEtCl → SnEt⁺ + Cl + 2 e⁻", "ωB97M-V": 10.65, "PBE0-D3(BJ)": 10.68, "r²SCAN-D4": 10.81, "B2GP-PLYP-D3(BJ)": 10.62, "CCSD(T)": 10.67}, {"member": "e⁻ + SnEtCl2 → SnEtCl⁺ + Cl + 2 e⁻", "ωB97M-V": 10.75, "PBE0-D3(BJ)": 10.69, "r²SCAN-D4": 10.73, "B2GP-PLYP-D3(BJ)": 10.64, "CCSD(T)": 10.75}, {"member": "e⁻ + SnEtCl3 → SnEtCl2⁺ + Cl + 2 e⁻", "ωB97M-V": 11.42, "PBE0-D3(BJ)": 11.34, "r²SCAN-D4": 11.39, "B2GP-PLYP-D3(BJ)": 11.34, "CCSD(T)": 11.43}], "agreement": {"margin": 0.05, "all methods": {"on_each_member's_sign": {"agree": 3, "disagree": 0}, "on_each_pair's_order": {"agree": 2, "disagree": 1}}, "PBE0-D3(BJ) against ωB97M-V": {"on_each_member's_sign": {"agree": 3, "disagree": 0}, "on_each_pair's_order": {"agree": 2, "disagree": 0, "too_close_to_tell": 1}, "mean_difference": -0.0367, "mean_absolute_difference_as_percent_of_the_mean_size": 0.5, "mean_absolute_difference_in_changes_between_members_as_percent_of_their_mean_size": 14.3}, "r²SCAN-D4 against ωB97M-V": {"on_each_member's_sign": {"agree": 3, "disagree": 0}, "on_each_pair's_order": {"agree": 2, "disagree": 1}, "mean_difference": 0.0367, "mean_absolute_difference_as_percent_of_the_mean_size": 0.6, "mean_absolute_difference_in_changes_between_members_as_percent_of_their_mean_size": 24.7}, "B2GP-PLYP-D3(BJ) against ωB97M-V": {"on_each_member's_sign": {"agree": 3, "disagree": 0}, "on_each_pair's_order": {"agree": 2, "disagree": 0, "too_close_to_tell": 1}, "mean_difference": -0.0733, "mean_absolute_difference_as_percent_of_the_mean_size": 0.7, "mean_absolute_difference_in_changes_between_members_as_percent_of_their_mean_size": 10.4}, "CCSD(T) against ωB97M-V": {"on_each_member's_sign": {"agree": 3, "disagree": 0}, "on_each_pair's_order": {"agree": 3, "disagree": 0}, "mean_difference": 0.01, "mean_absolute_difference_as_percent_of_the_mean_size": 0.1, "mean_absolute_difference_in_changes_between_members_as_percent_of_their_mean_size": 2.6}}}, {"quantity": "the threshold at 0 K of dissociative attachment, with the electron on what remains, in eV", "methods_and_checks": ["A threshold is the least energy that an electron has to bring for the parts at rest, with no barrier or resonance calculated, and a negative one means that the step gives out energy. Single points in PySCF, in a triple-zeta basis with diffuse functions (quadruple zeta for CCSD(T)), on ωB97X-D3(BJ) structures, with a shared spin–orbit shift and, unless the value is vertical, zero-point energy. A member may never have been made. Each ion has the lowest form that any start reached. Other isomers weren't searched for, and may lie lower. Thresholds of attachment aren't checked against measurements."], "members": [{"member": "e⁻ + SnEtCl → SnEt⁻ + Cl", "ωB97M-V": 3.12, "PBE0-D3(BJ)": 2.99, "r²SCAN-D4": 2.92, "B2GP-PLYP-D3(BJ)": 3.09, "CCSD(T)": 2.98}, {"member": "e⁻ + SnEtCl2 → SnEtCl⁻ + Cl", "ωB97M-V": 1.39, "PBE0-D3(BJ)": 1.44, "r²SCAN-D4": 1.49, "B2GP-PLYP-D3(BJ)": 1.35, "CCSD(T)": 1.3}, {"member": "e⁻ + SnEtCl3 → SnEtCl2⁻ + Cl", "ωB97M-V": 0.68, "PBE0-D3(BJ)": 0.74, "r²SCAN-D4": 0.74, "B2GP-PLYP-D3(BJ)": 0.62, "CCSD(T)": 0.66}], "agreement": {"margin": 0.05, "all methods": {"on_each_member's_sign": {"agree": 3, "disagree": 0}, "on_each_pair's_order": {"agree": 3, "disagree": 0}}, "PBE0-D3(BJ) against ωB97M-V": {"on_each_member's_sign": {"agree": 3, "disagree": 0}, "on_each_pair's_order": {"agree": 3, "disagree": 0}, "mean_difference": -0.00667, "mean_absolute_difference_as_percent_of_the_mean_size": 4.6, "mean_absolute_difference_in_changes_between_members_as_percent_of_their_mean_size": 7.8}, "r²SCAN-D4 against ωB97M-V": {"on_each_member's_sign": {"agree": 3, "disagree": 0}, "on_each_pair's_order": {"agree": 3, "disagree": 0}, "mean_difference": -0.0133, "mean_absolute_difference_as_percent_of_the_mean_size": 6.9, "mean_absolute_difference_in_changes_between_members_as_percent_of_their_mean_size": 12.3}, "B2GP-PLYP-D3(BJ) against ωB97M-V": {"on_each_member's_sign": {"agree": 3, "disagree": 0}, "on_each_pair's_order": {"agree": 3, "disagree": 0}, "mean_difference": -0.0433, "mean_absolute_difference_as_percent_of_the_mean_size": 2.5, "mean_absolute_difference_in_changes_between_members_as_percent_of_their_mean_size": 1.2}, "CCSD(T) against ωB97M-V": {"on_each_member's_sign": {"agree": 3, "disagree": 0}, "on_each_pair's_order": {"agree": 3, "disagree": 0}, "mean_difference": -0.0833, "mean_absolute_difference_as_percent_of_the_mean_size": 4.8, "mean_absolute_difference_in_changes_between_members_as_percent_of_their_mean_size": 4.9}}}]}